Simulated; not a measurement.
{"formula": "HgCr2Se4", "space_group": "Fd-3m", "property": "the elastic constants, and the bulk, shear and Young's moduli, in a hybrid", "method": {"name": "small strains in a hybrid, starting from the crystal as relaxed in HSEsol", "program": "dft", "run_in": "HSEsol", "in_general": "The crystal is strained slightly along each independent direction, in the hybrid that relaxed it and its own magnetic order. Each cell's atoms are relaxed on a coarse k-mesh, and r²SCAN's change of stress on a fine one corrects for that, except in a magnetic or correlated insulator, or where a strain nearly closes r²SCAN's gap. The moduli are Hill's means at 0 K. The DFT code relaxes the crystal and each strained cell's atoms, and gives the stresses. Our own scripts combine them and fit the constants.", "caveats": ["Those differ slightly, which adds to the error of any difference between the runs, and can by itself fail a check."]}, "caution": "Some of these results are doubtful; see the notes after them.", "values": {"bulk_modulus_in_GPa": 80, "shear_modulus_in_GPa": 31, "Young's_modulus_in_GPa": 81}, "structure": {"origin_choice": 2, "cell": {"a": 10.7}, "sites": [["Hg", "8a", 0.125, 0.125, 0.125], ["Cr", "16d", 0.5, 0.5, 0.5], ["Se", "32e", 0.2652, 0.2652, 0.2652]], "relaxed_in": "HSEsol", "starting_structure": "a calculated one from the Materials Project"}, "notes_on_the_results": {"notes": ["The DFT code strained the relaxed crystal in HSEsol. Its largest moment is 2.99 μB. Its stresses are corrected for a coarse k-mesh by runs of r²SCAN. r²SCAN has next to no gap there, so that correction is rough.", "Elastic constants in GPa (atoms relaxed under strains of about 2%): C₁₁ = 107, C₁₂ = 66.1, C₄₄ = 39.9.", "A polycrystal, by Hill's mean: bulk modulus 79.7 GPa, shear modulus 30.5 GPa, Young's modulus 81.2 GPa, Poisson's ratio 0.33.", "With 27 k-points on the coarse mesh in place of 16, the bulk and shear moduli are 79.8 and 30.5 GPa, and single strains' stiffnesses move by up to 1%.", "Held at the hybrid's lattice and not its own, and with its atoms relaxed, r²SCAN gives a bulk modulus of 85.3 GPa and a shear modulus of 26.1 GPa."], "on_the_method": {"caveats": ["The DFT code strained the relaxed crystal in HSEsol. Its largest moment is 2.99 μB. Its stresses are corrected for a coarse k-mesh by runs of r²SCAN.", "r²SCAN has next to no gap there, so that correction is rough.", "With 27 k-points on the coarse mesh in place of 16, the bulk and shear moduli are 79.8 and 30.5 GPa, and single strains' stiffnesses move by up to 1%."]}}, "run_times": {"this_calculation": ["r²SCAN relaxation in a fixed cell for the elastic constants, 3 runs (14 atoms, 8×8×8 k-mesh, spin-polarised): from 37 s (3 steps) to 7.5 min (5 steps) on 16 vCPUs, summing to 14 min.", "HSEsol relaxation in a fixed cell for the elastic constants, 3 runs (14 atoms, 16 k-points, spin-polarised): from 89 s (1 step) to 6.3 min (4 steps) on 16 vCPUs, summing to 13 min.", "r²SCAN single point for the elastic constants, 5 runs (14 atoms, spin-polarised): from 36 s (16 k-points) to 55 s (3×3×3 k-mesh) on 4 vCPUs (Intel Xeon), summing to 4.0 min.", "r²SCAN single point for the elastic constants, 3 runs (14 atoms, 8×8×8 k-mesh, spin-polarised): 47 s to 1.7 min each on 16 vCPUs (Intel Xeon), summing to 3.9 min.", "HSEsol single point for the elastic constants, 2 runs (14 atoms, 3×3×3 k-mesh, spin-polarised): 2.4 to 2.5 min each on 16 vCPUs.", "Together these used 9.8 vCPU-hours."]}}